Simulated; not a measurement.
{"formula": "Cs2Rb3InCl6", "space_group": "C2/m", "property": "spin–orbit splittings at the band edges", "method": {"name": "r²SCAN with spin–orbit coupling", "program": "dft", "known_error": "In our tests on 11 semiconductors with no atom heavier than tellurium, r²SCAN's split-off energies were typically 5% under the measured ones (in Carrier and Wei, arXiv:cond-mat/0403409), while its gaps are usually too narrow, and its spin splittings have had only one test against measurement (Sakano et al., arXiv:1205.3005)."}, "notes": ["The bands, and so the gap, were made self-consistent with spin–orbit coupling, with no atom moved.", "The crystal has an inversion, which with time reversal keeps every level twofold, so no band's spins are split.", "Coordinates of k are in the reciprocal axes of the conventional cell.", "The remaining notes are on the crystal's structure and ground state.", "The gap of a halide in r²SCAN+rVV10 is typically 25 to 35% too narrow, by our tests."], "values": {"r²SCAN_gap_without_the_coupling_eV": 3.84, "r²SCAN_gap_with_the_coupling_eV": 3.82, "valence_top_at": "near k = (0.17, 0.5, −0.5)", "conduction_bottom_at": "zone-boundary point k = (0, 0, 0.5)", "valence_spin_splitting_meV": 0, "valence_spin_splitting_coefficient_α_eV_Å": 0, "conduction_spin_splitting_meV": 0, "conduction_spin_splitting_coefficient_α_eV_Å": 0}, "structure": {"cell": {"a": 20.498, "b": 4.683, "c": 9.421, "beta": 103.94}, "sites": [["Cs", "4i", 0.3353, 0, 0.1702], ["Rb", "2a", 0, 0, 0], ["Rb", "4i", 0.3325, 0, 0.6643], ["In", "2c", 0, 0, 0.5], ["Cl", "4i", 0.1629, 0, 0.0936], ["Cl", "4i", 0.1635, 0, 0.5692], ["Cl", "4i", 0.495, 0, 0.7416]], "relaxed_in": "r²SCAN+rVV10", "starting_structure": "a calculated one from the Alexandria database"}, "ground_state": {"method": "r²SCAN+rVV10", "program": "dft", "energy_above_hull_meV_per_atom": 58, "magnetic_order": "none"}, "notes_on_the_results": {"notes": ["Without the coupling, neither edge is a threefold level that lies clear of the other bands, so no split-off energy is given."]}, "run_times": {"this_property": ["r²SCAN single point, 2 runs (12 atoms): 6 s (24 k-points) and 32 s (96 k-points) on 4 vCPUs.", "r²SCAN single point with band energies, 2 runs (12 atoms, 24 k-points): 6 s (bands at 75 k-points) and 13 s (bands at 50 k-points) on 16 vCPUs.", "r²SCAN single point with band energies (12 atoms, 24 k-points, bands at 26 k-points): 10 s on 4 vCPUs (AMD EPYC).", "r²SCAN+SOC single point with band energies (12 atoms, 24 k-points, with a search for the band edges over many further k-points): 20 s on 16 vCPUs (Intel Xeon).", "Together these used 14 vCPU-minutes."]}}